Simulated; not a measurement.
{"formula": "NiV2S5", "space_group": "Cmcm", "property": "band gap", "method": {"name": "HSE06, without phonons or spin–orbit coupling", "program": "dft", "known_error": "In our tests HSE06 left no gap in two magnets that are measured to have one of about 1 eV or more."}, "notes": ["The calculation keeps the crystal's symmetry, so it could miss a gap that needs orbitals or charges to order, or atoms to pair."], "caution": "The crystal's structure or ground state is in some doubt; see the notes after the results.", "values": {"band_gap_eV": 0.0, "sizes_of_the_largest_moments_within_atomic_spheres_μB": {"V": 0.96, "S": 0.15}}, "structure": {"cell": {"a": 3.205, "b": 12.038, "c": 14.561}, "sites": [["Ni", "4c", 0, 0.1908, 0.25], ["V", "8f", 0, 0.2812, 0.6071], ["S", "4c", 0, 0.8135, 0.25], ["S", "8f", 0, 0.0824, 0.1327], ["S", "8f", 0, 0.3466, 0.0498]], "relaxed_in": "r²SCAN+rVV10", "starting_structure": "a guess, made by putting other elements into another crystal's structure, and relaxing or resizing it with learned potentials"}, "ground_state": {"method": "r²SCAN+rVV10", "program": "dft", "energy_above_hull_meV_per_atom": 103, "band_gap_eV": 0.0, "magnetic_order": "antiferromagnetic", "kind_of_order_is_decided_in_this_method": false}, "notes_on_the_results": {"notes": ["The valence and conduction bands overlap, by at least 0.07 eV.", "The remaining notes are on the crystal's structure and ground state.", "The magnetic order is undecided, since the lowest states are too close to rank with confidence. DFT often gives a metal weak moments that the real one lacks, so this one's may not be real.", "The ground state's bands, in r²SCAN+rVV10, touch or overlap only slightly, and that functional can close a real gap."]}, "run_times": {"this_property": ["HSE06 single point with band energies, 2 runs (16 atoms, 54 k-points, bands at 8 k-points, spin-polarised): 15 to 18 min each on 16 vCPUs.", "PBEsol+U single point, 10 runs (16 atoms, 12 k-points, spin-polarised): 12 to 99 s each on 4 vCPUs (AMD EPYC), summing to 8.0 min.", "PBEsol+U search for the lowest filling of the orbitals (16 atoms, 12 k-points, spin-polarised, light settings): 3.3 min on 4 vCPUs (AMD EPYC).", "Together these used 9.4 vCPU-hours."]}}